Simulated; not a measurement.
{"formula": "C12H18N4O6", "space_group": "P2_1/c", "property": "effective masses", "method": {"name": "r²SCAN+rVV10 without spin–orbit coupling or phonons, as the bare bands' conductivity masses, averaged over each edge's carriers at 300 K", "program": "The DFT code and BoltzTraP2 26.3.1"}, "notes": ["A carrier's mass is the harmonic mean over directions.", "The distance to the next band is the least at one k-point, among the states within 0.1 eV of the edge.", "A density-of-states mass gives the effective density of states at 300 K, and can lie under the conductivity mass where a band isn't parabolic.", "Values are capped at 50 mₑ. A heavier mass is only rough, and the interpolation's noise can make it far too light.", "Coordinates of k are in the reciprocal axes of the conventional cell.", "The remaining notes are on the crystal's structure and ground state.", "In a crystal of molecules, the gap in r²SCAN+rVV10 was typically 35 to 45% narrower than by G₀W₀ in our tests."], "structure": {"cell": {"a": 10.301, "b": 8.44, "c": 8.333, "beta": 96.84}, "sites": [["C", "4e", -0.002, 0.2169, 0.3907], ["C", "4e", 0.0828, 0.6366, 0.6229], ["C", "4e", 0.206, 0.6373, 0.7278], ["C", "4e", 0.3011, 0.9953, 0.2121], ["C", "4e", 0.311, 0.1237, 0.736], ["C", "4e", 0.3857, 0.2595, 0.8202], ["H", "4e", 0.031, 0.1878, 0.2743], ["H", "4e", 0.0621, 0.6171, 0.0786], ["H", "4e", 0.082, 0.2313, 0.4811], ["H", "4e", 0.2307, 0.0864, 0.8017], ["H", "4e", 0.2728, 0.1549, 0.6125], ["H", "4e", 0.3607, 0.6615, 0.4799], ["H", "4e", 0.3769, 0.0231, 0.7307], ["H", "4e", 0.416, 0.2334, 0.9468], ["H", "4e", 0.4698, 0.2054, 0.2607], ["O", "4e", 0.2985, 0.1035, 0.3244], ["O", "4e", 0.353, 0.741, 0.9128], ["O", "4e", 0.3743, 0.5049, 0.6069], ["N", "4e", 0.0578, 0.5021, 0.5495], ["N", "4e", 0.2333, 0.7555, 0.8236]], "relaxed_in": "r²SCAN+rVV10", "starting_structure": "a measured one from the Crystallography Open Database"}, "values": {"electron_mass_mₑ": 7.9, "electron_masses_by_direction_mₑ": {"at 2° from the normal to the ab plane": 6.0, "along b": 6.5, "at 2° from a": 17}, "electron_density_of_states_mass_mₑ": 6.0, "effective_density_of_conduction_states_at_300_K_per_cm3": 3.7e+20, "conduction_bottom_at": "zone-boundary point k = (0.5, 0, 0)", "distance_to_the_next_conduction_band_eV": 0.01, "hole_mass_mₑ": 11, "hole_masses_by_direction_mₑ": {"along c": 7.0, "along b": 7.7, "normal to the bc plane": "over 50"}, "hole_density_of_states_mass_mₑ": 7.5, "effective_density_of_valence_states_at_300_K_per_cm3": 5.1e+20, "valence_top_at": "Γ", "distance_to_the_next_valence_band_eV": 0.0}, "ground_state": {"method": "r²SCAN+rVV10", "program": "dft", "energy_above_hull_meV_per_atom": 326, "magnetic_order": "none"}, "notes_on_the_results": {"notes": ["The valence band comes within 0.02 eV of its top at the zone-boundary point k = (0.5, 0, 0) too.", "Holes, whose edge lies at Γ: 7.02 mₑ along c, 7.74 along b and 1200 normal to the bc plane, with a harmonic mean of 11.0. Their band comes within 0.02 eV of that edge at the zone-boundary point k = (0.5, 0, 0), where the gap counts as direct. Their density-of-states mass, with all bands and valleys, is 7.47 mₑ. At the edge's own wavevector, the next band lies 0.09 eV lower. Among the states within 0.1 eV of the edge, that vertical distance falls to zero.", "The remaining notes are on the crystal's structure and ground state.", "Its volume ends 9% smaller than in the measured structure from which it began. The calculation leaves out thermal and zero-point expansion."], "on_the_method": {"known_error": "We have no test on crystals of molecules or on bands as narrow as its electrons' and holes', whose masses depend strongly on the functional, and whose real carriers often hop as small polarons."}}, "run_times": {"this_property": ["r²SCAN+rVV10 single point with band energies, 5 runs (80 atoms, 18 k-points): from 12 s (bands at 26 k-points) to 2.3 min (bands at 320 k-points) on 16 vCPUs, summing to 6.5 min.", "BoltzTraP2, band interpolation and Boltzmann transport (80 atoms, 6 bands, 323 irreducible k-points): 3 s on 4 vCPUs (AMD EPYC).", "Together these used 1.7 vCPU-hours."]}}